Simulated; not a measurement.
{"formula": "Yb2AlGe3", "space_group": "Pnma", "property": "electric field gradients and quadrupole couplings", "method": {"name": "r²SCAN", "program": "dft", "known_error": "In our tests on 74 crystals, 83 quadrupole couplings of various elements lay typically 10% from the measured ones, and within 25% four times in five, though small ones can be far off."}, "notes": ["The gradients are for atoms at rest. Vzz is the tensor's principal value of largest size. A coupling is the size of eQVzz/h, for the isotope's tabulated quadrupole moment Q (Stone, IAEA, INDC(NDS)-0833, 2021). A site's number counts its element's sites in the structure's order.", "Spin–orbit coupling is left out, which can move the gradients at and beside Yb. In our tests it moved some heavy elements' by next to nothing, and Bi's in Bi₂Se₃ by over half.", "The remaining notes are on the crystal's structure and ground state.", "r²SCAN binds trivalent Yb too weakly, by about 0.6 eV for each Yb atom beyond its usual error, and divalent YbCl₂ by 0.4, in our tests against measurement. It also puts Yb's filled 4f levels too high, which narrows the gap of a compound of divalent Yb or closes it."], "caution": "Some of these results are doubtful; see the notes after them.", "values": {"sites": {"Yb1": {"Vzz_1e21_V_per_m2": null}, "Yb2": {"Vzz_1e21_V_per_m2": null}, "Al": {"Vzz_1e21_V_per_m2": 1.09, "asymmetry": 0.0, "Vzz_axis": "at 86° to its shortest bond (to Ge)", "isotope": "27Al", "quadrupole_coupling_size_MHz": 3.85, "highest_NQR_line_MHz": 1.15}, "Ge1": {"Vzz_1e21_V_per_m2": -7.39, "asymmetry": 0.61, "isotope": "73Ge", "quadrupole_coupling_size_MHz": 35.0, "highest_NQR_line_MHz": 5.65}, "Ge2": {"Vzz_1e21_V_per_m2": -2.6, "asymmetry": 0.23, "isotope": "73Ge", "quadrupole_coupling_size_MHz": 12.3, "highest_NQR_line_MHz": 2.05}, "Ge3": {"Vzz_1e21_V_per_m2": -10.6, "asymmetry": 0.4, "isotope": "73Ge", "quadrupole_coupling_size_MHz": 50.5, "highest_NQR_line_MHz": 8.3}}}, "structure": {"cell": {"a": 6.829, "b": 4.157, "c": 18.081}, "sites": [["Yb", "4c", 0.1678, 0.25, 0.0826], ["Yb", "4c", 0.1943, 0.25, 0.2987], ["Al", "4c", 0.4572, 0.25, 0.9403], ["Ge", "4c", 0.1239, 0.25, 0.6866], ["Ge", "4c", 0.2482, 0.25, 0.4657], ["Ge", "4c", 0.4913, 0.25, 0.685]], "relaxed_in": "r²SCAN", "starting_structure": "a calculated one from the Materials Project"}, "ground_state": {"method": "r²SCAN", "program": "dft", "energy_above_hull_meV_per_atom": 0, "magnetic_order": "none"}, "notes_on_the_results": {"notes": ["In 10²¹ V/m², Vzz comes out as −4.53 (asymmetry 0.85) at Yb1 and −5.58 (asymmetry 0.52) at Yb2. That isn't given as a value, since the f shell may be partly filled, and this calculation can't be relied on for which of its orbitals are filled.", "Among the atoms of Al, Vzz lies along 2 different directions.", "By Löwdin's projections, Al's p orbital along the axis of Vzz holds 0.61 electrons, and the two across it 0.66 each on average. These counts move charge from anions to cations, so they compare only between sites with like neighbours, and to about 0.03 electron. In our tests an imbalance of under 0.2 electron followed the gradient poorly.", "At Ge1, Ge2 and Ge3, a coarser mesh of k-points may change the gradient by up to a quarter, or by 0.04 × 10²¹ V/m² where it is small.", "Where the asymmetry is near 1, Vzz's sign and axis say little.", "The remaining notes are on the crystal's structure and ground state.", "Spin–orbit coupling takes the ground state's density of states at the Fermi level from 0.73 to 2.56 per eV per atom. So large a change may come from a sharp peak, and is then unreliable."]}, "run_times": {"this_property": ["r²SCAN single point with electric field gradients, 2 runs (24 atoms): 47 s (180 k-points) and 1.7 min (384 k-points) on 16 vCPUs (AMD EPYC).", "r²SCAN single point (24 atoms, 180 k-points): 63 s on 16 vCPUs (AMD EPYC).", "Together these used 57 vCPU-minutes."]}}